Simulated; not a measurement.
{"formula": "CoRhZnSn", "space_group": "F-43m", "property": "orbital make-up of the electronic states", "method": {"name": "r²SCAN, with Löwdin's projections of the states", "program": "our DFT code", "known_error": "In our tests on 61 crystals, our DFT code and VASP agreed within 0.05 eV on a centre and 1 point on a share nine times in ten, but another choice of orbitals often changes a share by 10 to 60% of itself, and typically moves a centre by 0.1 eV, or by 0.3 for an early metal's d and 0.7 for a metal's p."}, "notes": ["Our DFT code projects the states on free atoms' orbitals, made orthogonal by Löwdin's method, and our own script averages over energy, so counts and shares are approximate.", "A shell's centre is the mean energy of the middle 80% of its filled states, over all its element's atoms, and its marks are the means around their 10% and 90% points. Its count includes its share of the bonds, so a formally empty shell has one too.", "In our tests against measurement (in arXiv:1505.05245 and arXiv:2007.11150), r²SCAN put the d states of Zn and Cd 1.6 to 3.2 eV too high.", "Energies are from the Fermi level, and states are counted down to −12 eV, or −17 for Zn 3d, Sn 5s and Sn 5p. A shell may have gaps between its marks, so its centre is a mean and needn't be a level. Weight in a distant band can pull a mark far out, and the centre too.", "Densities of states are of both spins, and are converged to about 5%, except beside narrow peaks and in dips. Those at the Fermi level are averaged over about 0.1 eV, so beside a steep edge they take in its tail.", "The rest of the states lies in shells that aren't named, such as most elements' outer s, or in no orbital, as between the atoms. Most metals' empty p shells aren't projected on, so their neighbours' counts and shares take in part of that weight.", "These states are calculated without spin–orbit coupling, which would split Sn 5p.", "The remaining notes are on the crystal's structure and ground state.", "r²SCAN puts the magnetic metals Cr, Fe and Co too low in energy beside many of their compounds, so one that has been made can seem unstable, most of all where that element is among its competing phases.", "r²SCAN can give a metal moments that are too large, or that the real one lacks, and can choose the wrong order."], "values": {"filled_shells": {"Co 3d": {"electrons_per_atom": 8.0, "centre_eV": -1.87, "lower_mark_eV": -3.7, "upper_mark_eV": -0.7}, "Rh 4d": {"electrons_per_atom": 8.7, "centre_eV": -2.7, "lower_mark_eV": -5.1, "upper_mark_eV": -1.1}, "Zn 3d": {"electrons_per_atom": 10.0, "centre_eV": -7.48, "lower_mark_eV": -7.7, "upper_mark_eV": -6.9}, "Sn 5s": {"electrons_per_atom": 1.4, "centre_eV": -8.75, "lower_mark_eV": -10.4, "upper_mark_eV": -4.7}, "Sn 5p": {"electrons_per_atom": 3.1, "centre_eV": -4.25, "lower_mark_eV": -7.2, "upper_mark_eV": -1.1}}, "states_at_the_fermi_level_per_eV_per_atom": 0.28, "mean_states_per_eV_per_atom_in_ranges_from_the_fermi_level": {"−1.5 to 0 eV": 0.94, "−0.3 to 0 eV": 0.35, "0 to 0.3 eV": 0.25, "0 to 1.5 eV": 0.42}, "shares_at_the_fermi_level_percent": {"Co 3d": 32, "Rh 4d": 28, "Sn 5p": 21, "Sn 5s": 2, "Zn 3d": 1, "the rest": 16}, "states_at_the_fermi_level_per_eV_per_atom_of_its_element": {"Co 3d": 0.36, "Rh 4d": 0.31, "Zn 3d": 0.011, "Sn 5s": 0.022, "Sn 5p": 0.23}}, "structure": {"cell": {"a": 6.13}, "sites": [["Co", "4a", 0, 0, 0], ["Rh", "4b", 0.5, 0.5, 0.5], ["Zn", "4c", 0.25, 0.25, 0.25], ["Sn", "4d", 0.75, 0.75, 0.75]], "relaxed_in": "r²SCAN", "starting_structure": "a calculated one from the Open Quantum Materials Database"}, "ground_state": {"method": "r²SCAN", "program": "our DFT code", "energy_above_hull_meV_per_atom": 93, "magnetic_order": "antiferromagnetic"}, "notes_on_the_results": {"notes": ["Within 1.5 eV of the Fermi level the density of states, per eV and atom and averaged over about 0.1 eV, is highest (1.48) at −0.90 eV. It stays above half of that from −2.73 to −0.63 eV, which reaches beyond those 1.5 eV. Within 1.5 eV of the Fermi level it is lowest (0.23) at +0.45 eV."]}, "run_times": {"this_property": ["Our DFT code, r²SCAN single point with density of states (8 atoms, 384 k-points, 2,475-point k-mesh for the density of states, spin-polarised): 61 s on 16 vCPUs (AMD EPYC)."]}}